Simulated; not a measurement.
{"formula": "HoAu2", "space_group": "I4/mmm", "property": "an error bar on a formation energy", "method": {"name": "BEEF-vdW's ensemble, starting from the crystal as relaxed in r²SCAN", "program": "VASP 6.6.1", "settings": {"compare": "elements"}, "run_in": "BEEF-vdW", "as_run": ["Energies in BEEF-vdW, by VASP. Each spread is one standard deviation over its ensemble of functionals, with the structures and densities held.", "The crystal was relaxed again in BEEF-vdW, and its volume grew by 5.0%."], "by_quantity": ["formation energy: BEEF-vdW, with its ensemble's spread"], "in_general": "The crystal, its elements and competing phases are relaxed in BEEF-vdW, a trained functional with an ensemble of variants (Wellendorff et al., 2012). Of our 124 nonmagnetic compounds, 65% had a measured enthalpy within one spread. BEEF-vdW's formation enthalpies were 0.18 eV per atom too shallow for insulators, 0.12 for carbides, nitrides and borides, and about right for intermetallics. The spread misses errors that all variants share, as in NiO. VASP gives the energies, their parts, forces and stresses, and ASE makes the ensemble's members from the parts. Our own scripts step the structures to their minima, take differences between phases, and work out the members' spread and shares.", "caveats": ["Our PAW files hold the 4f electrons of Ho in the core, as those of a trivalent ion, so its 4f moments and levels are left out unless a method treats that shell by name."]}, "notes": ["Energies in BEEF-vdW, by VASP. Each spread is one standard deviation over its ensemble of functionals, with the structures and densities held.", "It wasn't set against any competing phase."], "structure": {"cell": {"a": 3.701, "c": 8.955}, "sites": [["Ho", "2a", 0, 0, 0], ["Au", "4e", 0, 0, 0.3352]], "relaxed_in": "r²SCAN", "starting_structure": "a measured one from the Crystallography Open Database"}, "values": {"formation_energy_in_BEEF-vdW_in_eV_per_atom": -0.859, "spread_of_the_formation_energy_over_BEEF-vdW's_ensemble_in_eV_per_atom": 0.129}, "notes_on_the_results": {"notes": ["The crystal was relaxed again in BEEF-vdW, and its volume grew by 5.0%.", "Formation energy: −0.859 eV per atom, with a spread of 0.129, from hcp Ho (space group P6_3/mmc) and fcc Au (space group Fm-3m)."], "on_the_method": {"uncertainty_of_the_calculation": {"formation energy": "0.13 eV per atom"}}}, "run_times": {"this_calculation": ["VASP, BEEF-vdW single point (3 atoms, 75 k-points, light settings): 38 s on 16 vCPUs (AMD EPYC).", "The learned potential PET-OMat, finite-difference Hessian to precondition DFT's relaxation, 2 runs (3 atoms): 11 to 14 s each on 4 vCPUs (AMD EPYC).", "VASP, BEEF-vdW relaxation, 2 runs (3 atoms): 94 s (400 k-points, 4 steps) and 2.7 min (1,600 k-points, 3 steps) on 16 vCPUs (AMD EPYC).", "VASP, BEEF-vdW single point with its error ensemble, 3 runs: from 13 s (1 atom, 18×18×18 k-mesh) to 55 s (3 atoms, 1,600 k-points) on 16 vCPUs, summing to 89 s.", "Together these used 1.7 vCPU-hours."]}}